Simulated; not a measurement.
{"formula": "SrY2O4", "space_group": "Pnma", "property": "elastic stiffness", "method": {"name": "r²SCAN, from the stresses under strains of about 1% with the atoms relaxed, at 0 K", "program": "dft", "known_error": "In our tests of r²SCAN on semiconductors and insulators without moments, the bulk modulus was typically 6% from the measured one (167 crystals), and the shear modulus 4%, mostly too high (57)."}, "notes": ["The constants are the independent ones, in Voigt's notation, with x along a and y in the plane of a and b.", "The first three moduli are a polycrystal's, as Hill's means of Reuss's and Voigt's bounds, and they give the sound speeds and the Debye temperature. The hydrostatic bulk modulus is a single crystal's, in the limit of zero pressure. The minimum conductivity is Cahill's estimate of what vibrations alone would carry in the same solid fully disordered, at high temperature, and isn't the crystal's.", "An elastically stable crystal can still have unstable vibrations.", "The remaining notes are on the crystal's structure and ground state.", "The gap in r²SCAN is typically 20 to 30% too narrow, by our tests."], "values": {"bulk_modulus_GPa": 121, "shear_modulus_GPa": 68.5, "young_modulus_GPa": 173, "poisson_ratio": 0.26, "elastically_stable": true, "elastic_constants_GPa": {"C11": 173, "C12": 72.7, "C13": 60.9, "C22": 280, "C23": 86.8, "C33": 228, "C44": 71.8, "C55": 61.9, "C66": 59.6}, "density_g_per_cm3": 5.35, "hydrostatic_bulk_modulus_GPa": 118, "bulk_modulus_bounds_GPa": [118, 125], "shear_modulus_bounds_GPa": [67.6, 69.4], "universal_anisotropy_index": 0.19, "bulk_over_shear_modulus": 1.77, "young_moduli_along_x_y_z_GPa": [147, 231, 192], "linear_compressibilities_along_x_y_z_per_TPa": [4.15, 1.68, 2.64], "longitudinal_sound_speed_km_per_s": 6.31, "transverse_sound_speed_km_per_s": 3.58, "mean_sound_speed_km_per_s": 3.98, "debye_temperature_K": 485, "minimum_lattice_thermal_conductivity_W_per_m_K": 1.3}, "measured": ["Measured: Debye temperature 471 K (polycrystal, from elastic constants, from room-temperature sound velocities, ultrasonic pulse-echo).", "Measured: Debye temperature 471 K (polycrystal, 99% dense, from elastic constants, from ultrasonic speeds of sound).", "Measured: Young's modulus 162 GPa (polycrystal, 99% dense, ultrasonic pulse-echo).", "Measured: Young's modulus 162 GPa (polycrystal, 298 K, 98.8% dense, ultrasonic pulse-echo).", "Measured: Young's modulus 162 GPa (CaFe2O4 type, orthorhombic, ceramic, 298 K, about 99% dense, ultrasonic pulse-echo).", "Measured: density 5.28 g/cm³ (polycrystal, 298 K, 98.8% dense, geometric measurement).", "Measured: density 5.28 g/cm³ (ceramic, 298 K, bulk density of sintered sample, 98.8% dense).", "Measured: longitudinal speed of sound 6.175 km/s (polycrystal, 99% dense, ultrasonic pulse-echo).", "Measured: shear modulus 64 GPa (polycrystal, 99% dense, ultrasonic pulse-echo).", "Measured: transverse speed of sound 3.479 km/s (polycrystal, 99% dense, ultrasonic pulse-echo)."], "structure": {"cell": {"a": 10.073, "b": 3.409, "c": 11.921}, "sites": [["Sr", "4c", 0.2472, 0.25, 0.1496], ["Y", "4c", 0.0769, 0.25, 0.3879], ["Y", "4c", 0.0771, 0.25, 0.8895], ["O", "4c", 0.075, 0.25, 0.5774], ["O", "4c", 0.2886, 0.25, 0.825], ["O", "4c", 0.3743, 0.25, 0.5199], ["O", "4c", 0.4855, 0.25, 0.2839]], "relaxed_in": "r²SCAN", "starting_structure": "a measured one from the Crystallography Open Database"}, "ground_state": {"method": "r²SCAN", "program": "dft", "energy_above_hull_meV_per_atom": 0, "magnetic_order": "none"}, "run_times": {"this_property": ["r²SCAN relaxation in a fixed cell for the elastic constants, 7 runs (28 atoms, 60 k-points): from 29 s (5 steps) to 41 s (3 steps) on 16 vCPUs (AMD EPYC), summing to 4.2 min."]}}